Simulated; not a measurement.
{"material": "amorphous SiO₂/largely crystalline HfO₂ with an oxide layer of U", "family": "dipole layers between amorphous silica and largely crystalline hafnia", "design": {"dopant": "U", "codopant": null, "share": 50}, "added_cations_1e14_per_cm2": {"U": 7.26}, "method": "Learned potentials made this structure. NEP89 quenched the two films, and PET-MAD relaxed them, and then, with every mass set to 25 u, melted the middle of the stack at 5000 K, held it at 3200 K for 4.5 ps, cooled it to 1400 K in 9 ps and then to 100 K, and relaxed it. r²SCAN at 500 eV (PAW, Γ point, dipole correction) then relaxed it for up to 12 steps, towards 0.12 eV/Å. Atoms tagged 0 stayed where the potentials put them, and those tagged 2 moved as one body. The undoped stacks' and crystalline oxides' values were calculated beforehand in the DFT code, with the same PAW files. A threshold shift is the vacuum step of a blank, which is the same stack with a layer of HfO₂, less this stack's.", "check_against_measurements": "This method missed its check: for six elements, differences between mean shifts were 0.32 V off, where 0.25 was allowed and predicting no change gives 0.44. That supports a large change's direction, and not its size. The other quantities are unchecked. No measured shift was compared for U.", "limits": "There is no silicon channel, gate metal or fixed charge, and the layer was put at the interface by hand. The potentials have no explicit long-range electrostatics. PET-MAD's energies favour large dipoles more than r²SCAN's do, so it probably exaggerates differences between layers. The slab's free faces can set its gap. The melt's height is fixed by an assumed volume for each oxide, which the added thickness mostly repeats.", "note": "This is one small glass. Its step scatters from glass to glass by 0.6 to 1.2 V, depending on the layer, so only the mean of many is a prediction. A state's shares are as the DFT code divides it among the atoms, and another division would give other shares.", "zero_of_the_shifts": "The blank only adds HfO₂ to HfO₂, which should shift nothing, yet its vacuum step lies 0.26 ± 0.05 V from that of the stack with no layer, for an unknown cause. So the zero of these shifts is unsure by about that much, and those from the blank were mostly more negative than the measured ones.", "threshold_shift_of_all_cells_V": {"mean": -0.264, "standard_error": 0.067, "cells": 119, "mean_from_the_stack_with_no_layer": -0.005}, "r2SCAN": {"vacuum_step_hafnia_less_silica_eV": -0.49, "slab_gap_eV": 1.467, "highest_filled_state_shares": {"O": 0.95, "Si": 0.0, "Hf": 0.05, "U": 0.0}, "lowest_empty_state_shares": {"O": 0.12, "Si": 0.0, "Hf": 0.0, "U": 0.88}, "threshold_shift_V": -0.879, "largest_force_left_eV_per_angstrom": 0.108, "dopants": {"U": {"effective_coordination_number": 4.25, "oxygen_bond_angstrom": 2.004, "share_of_its_oxygens_on_Si": 0.06, "share_of_its_oxygens_on_Hf": 0.65}}, "Si_O_Si_bridges": 47, "oxygens_on_one_Si": 2, "O_O_bonds": 0}, "structure_from_the_learned_potentials": {"cell_angstrom": [10.5, 10.5, 31.0], "elements": "O O Si O O O O Si Si O O Si O O O Si O O Si Si Si O O Si O O O Si O O Si Si O O O O O Si Si O O O Si Si O O Si O O Si O O O O O O O O O Si O Si Si O O O O Si Si O O Si Hf O O O Hf Hf O O O Hf O Hf O Hf Hf O O Hf Hf O O O O Hf O O O O Hf Hf O Hf Hf O O O O O O O O O Hf Hf Hf Hf O O O O O Hf O O Hf O O O O Hf O O O Hf Hf O O O Hf O O O U U O U O O U O U O U O O O O U O O O O O O O O O O O O O O U O", "tags": "10001011101011000110110111110011001110110101000100010101111001010000100011221212111121222222212221121212211211221112122212211111111212221122122111111111111111111111111111111111", "positions_angstrom": [[9.711, 3.008, 10.504], [0.514, 7.755, 8.222], [7.578, 5.099, 6.26], [5.448, 2.96, 7.615], [0.043, 0.784, 11.495], [6.96, 9.418, 6.043], [8.92, 7.788, 11.918], [9.401, 3.607, 12.02], [2.552, 0.624, 9.551], [1.35, 4.02, 5.676], [1.44, 9.585, 12.976], [0.034, 3.964, 6.66], [1.277, 1.611, 9.424], [4.177, 9.735, 12.978], [3.249, 5.728, 5.906], [6.077, 6.374, 8.514], [7.47, 6.648, 5.687], [9.822, 6.318, 9.894], [10.303, 1.547, 10.096], [3.808, 7.034, 6.67], [6.643, 2.593, 11.9], [8.088, 2.818, 12.574], [5.039, 7.69, 5.842], [0.243, 0.202, 13.014], [0.9, 6.498, 11.981], [8.057, 10.044, 10.724], [6.868, 1.939, 10.429], [4.967, 4.967, 10.886], [6.71, 7.757, 7.947], [0.316, 5.029, 7.852], [6.839, 0.37, 9.974], [2.793, 9.51, 12.114], [4.504, 6.445, 8.044], [2.979, 3.756, 7.747], [0.181, 3.445, 12.951], [2.801, 0.259, 11.092], [0.353, 3.62, 16.125], [4.164, 3.02, 8.572], [9.812, 6.49, 11.5], [9.292, 9.995, 13.196], [4.05, 3.232, 5.424], [1.972, 6.126, 9.665], [5.555, 2.891, 6.008], [8.295, 9.264, 12.156], [9.461, 0.794, 8.854], [3.743, 1.508, 8.98], [9.966, 0.881, 7.325], [5.531, 10.235, 10.731], [0.534, 10.145, 7.012], [2.902, 4.169, 6.156], [2.411, 9.718, 8.752], [5.947, 6.036, 10.104], [6.595, 4.036, 5.496], [5.878, 4.018, 11.845], [0.008, 2.388, 7.048], [6.784, 9.336, 12.862], [2.669, 6.77, 15.817], [7.935, 9.282, 15.376], [2.854, 8.104, 11.332], [0.559, 6.25, 8.863], [9.084, 4.483, 6.095], [5.549, 10.302, 12.352], [1.488, 8.949, 7.666], [4.362, 3.892, 9.874], [8.576, 0.774, 6.515], [6.12, 1.372, 5.833], [6.996, 5.216, 7.796], [7.029, 0.372, 6.769], [2.35, 6.574, 11.187], [2.605, 8.134, 6.78], [6.599, 0.377, 8.394], [6.583, 7.89, 6.323], [0.972, 10.121, 18.504], [5.576, 3.969, 16.861], [6.456, 5.523, 25.568], [1.537, 0.275, 23.762], [4.383, 4.068, 21.425], [2.648, 9.022, 24.044], [4.615, 8.199, 16.372], [9.314, 3.773, 23.564], [3.567, 1.955, 14.638], [3.915, 4.05, 18.082], [5.278, 2.234, 21.592], [1.532, 2.242, 20.363], [4.014, 2.025, 25.533], [3.078, 7.617, 17.756], [0.062, 0.272, 25.15], [4.067, 0.276, 23.568], [9.262, 2.025, 25.524], [2.651, 2.025, 24.053], [7.898, 5.522, 24.041], [9.261, 5.528, 25.52], [6.458, 9.018, 25.569], [2.768, 1.904, 21.965], [1.205, 2.023, 25.576], [5.313, 0.269, 25.153], [4.064, 3.772, 23.569], [3.029, 3.609, 19.921], [2.985, 9.112, 21.925], [6.783, 3.77, 23.762], [9.229, 0.192, 21.362], [5.311, 7.27, 25.147], [5.164, 4.223, 14.337], [5.312, 3.771, 25.154], [7.9, 2.022, 24.046], [10.426, 1.976, 21.552], [2.891, 6.931, 19.738], [1.534, 3.773, 23.763], [2.881, 5.477, 21.969], [8.133, 8.973, 21.862], [9.312, 7.272, 23.557], [6.784, 0.271, 23.759], [9.495, 5.539, 18.439], [10.403, 6.968, 20.867], [6.653, 2.082, 20.062], [0.059, 3.773, 25.152], [4.02, 0.358, 21.454], [2.648, 5.524, 24.047], [1.204, 5.525, 25.57], [9.316, 0.276, 23.562], [9.822, 9.881, 17.45], [4.062, 7.27, 23.563], [6.457, 2.019, 25.573], [3.87, 7.297, 21.453], [8.253, 3.463, 19.536], [3.95, 1.891, 17.514], [7.072, 7.216, 21.324], [1.128, 8.028, 18.311], [8.19, 4.132, 16.866], [7.938, 2.077, 21.839], [6.82, 9.366, 17.741], [0.059, 7.272, 25.144], [0.267, 10.065, 20.345], [1.531, 7.273, 23.752], [4.014, 9.021, 25.519], [7.898, 9.022, 24.039], [10.006, 3.533, 18.005], [5.413, 5.832, 21.478], [6.782, 7.272, 23.751], [1.206, 9.02, 25.569], [9.169, 3.693, 21.405], [9.263, 9.023, 25.514], [4.012, 5.525, 25.524], [3.689, 5.703, 11.601], [4.434, 0.086, 18.084], [5.312, 2.225, 15.31], [1.664, 5.178, 18.17], [7.238, 5.246, 17.992], [6.443, 1.529, 18.005], [8.099, 5.419, 21.887], [0.793, 6.194, 19.521], [7.003, 6.623, 19.346], [4.103, 5.619, 15.182], [4.32, 5.96, 17.714], [1.49, 3.177, 14.599], [5.545, 3.841, 19.52], [3.065, 4.016, 16.17], [2.638, 9.798, 17.294], [5.414, 0.392, 19.983], [8.051, 0.337, 17.448], [5.26, 6.955, 14.255], [9.028, 5.185, 12.028], [0.288, 4.008, 20.134], [4.421, 8.814, 18.828], [2.786, 0.543, 19.736], [8.199, 0.623, 19.698], [9.083, 1.89, 17.179], [5.838, 1.401, 12.773], [2.437, 4.618, 13.815], [6.972, 6.671, 16.471], [0.751, 1.847, 18.536], [0.654, 1.217, 14.198], [5.413, 0.111, 15.876], [5.525, 8.413, 21.339], [6.295, 8.503, 15.628], [7.108, 2.147, 15.349]]}, "structure_after_r2SCAN": {"cell_angstrom": [10.5, 10.5, 31.0], "elements": "O O Si O O O O Si Si O O Si O O O Si O O Si Si Si O O Si O O O Si O O Si Si O O O O O Si Si O O O Si Si O O Si O O Si O O O O O O O O O Si O Si Si O O O O Si Si O O Si Hf O O O Hf Hf O O O Hf O Hf O Hf Hf O O Hf Hf O O O O Hf O O O O Hf Hf O Hf Hf O O O O O O O O O Hf Hf Hf Hf O O O O O Hf O O Hf O O O O Hf O O O Hf Hf O O O Hf O O O U U O U O O U O U O U O O O O U O O O O O O O O O O O O O O U O", "tags": "10001011101011000110110111110011001110110101000100010101111001010000100011221212111121222222212221121212211211221112122212211111111212221122122111111111111111111111111111111111", "positions_angstrom": [[9.707, 2.906, 10.622], [0.514, 7.755, 8.222], [7.578, 5.099, 6.26], [5.448, 2.96, 7.615], [-0.005, 0.6, 11.461], [6.96, 9.418, 6.043], [8.874, 7.664, 11.878], [9.352, 3.503, 12.12], [2.559, 0.616, 9.566], [1.35, 4.02, 5.676], [1.39, 9.396, 12.898], [0.034, 3.964, 6.66], [1.277, 1.599, 9.479], [4.139, 9.603, 12.95], [3.249, 5.728, 5.906], [6.077, 6.374, 8.514], [7.47, 6.648, 5.687], [9.825, 6.261, 9.895], [10.297, 1.477, 10.125], [3.808, 7.034, 6.67], [6.575, 2.507, 11.978], [8.016, 2.745, 12.662], [5.039, 7.69, 5.842], [0.17, -0.023, 12.957], [0.904, 6.412, 11.973], [8.011, 9.933, 10.687], [6.841, 1.866, 10.502], [4.973, 4.926, 10.91], [6.71, 7.757, 7.947], [0.316, 5.029, 7.852], [6.804, 0.317, 9.981], [2.768, 9.413, 12.068], [4.504, 6.445, 8.044], [2.979, 3.756, 7.747], [0.08, 3.33, 13.131], [2.786, 0.212, 11.107], [0.082, 2.979, 16.209], [4.164, 3.02, 8.572], [9.812, 6.39, 11.502], [9.21, 9.826, 13.18], [4.05, 3.232, 5.424], [1.973, 6.086, 9.642], [5.555, 2.891, 6.008], [8.22, 9.125, 12.112], [9.461, 0.794, 8.854], [3.743, 1.508, 8.98], [9.966, 0.881, 7.325], [5.482, 10.171, 10.702], [0.534, 10.145, 7.012], [2.902, 4.169, 6.156], [2.411, 9.718, 8.752], [5.942, 6.002, 10.109], [6.595, 4.036, 5.496], [5.829, 3.948, 11.899], [0.008, 2.388, 7.048], [6.721, 9.186, 12.803], [2.502, 6.122, 15.869], [7.643, 8.665, 15.48], [2.855, 8.036, 11.245], [0.559, 6.25, 8.863], [9.084, 4.483, 6.095], [5.51, 10.18, 12.325], [1.488, 8.949, 7.666], [4.382, 3.869, 9.876], [8.576, 0.774, 6.515], [6.12, 1.372, 5.833], [6.996, 5.216, 7.796], [7.029, 0.372, 6.769], [2.35, 6.503, 11.169], [2.605, 8.134, 6.78], [6.599, 0.377, 8.394], [6.583, 7.89, 6.323], [0.627, 9.421, 18.658], [5.249, 3.312, 17.004], [6.027, 4.785, 25.689], [1.108, -0.463, 23.883], [3.974, 3.355, 21.577], [2.219, 8.284, 24.165], [4.338, 7.604, 16.593], [8.885, 3.035, 23.684], [3.379, 1.467, 14.671], [3.522, 3.317, 18.263], [4.862, 1.506, 21.686], [1.111, 1.512, 20.533], [3.585, 1.287, 25.653], [2.747, 6.93, 17.865], [-0.368, -0.467, 25.27], [3.638, -0.463, 23.689], [8.833, 1.286, 25.644], [2.222, 1.286, 24.174], [7.469, 4.784, 24.161], [8.832, 4.789, 25.64], [6.028, 8.28, 25.689], [2.352, 1.125, 22.086], [0.776, 1.285, 25.697], [4.883, -0.469, 25.274], [3.635, 3.034, 23.69], [2.631, 2.87, 20.072], [2.561, 8.38, 22.018], [6.354, 3.032, 23.882], [8.81, -0.512, 21.486], [4.882, 6.532, 25.267], [5.114, 3.732, 14.526], [4.883, 3.033, 25.275], [7.471, 1.284, 24.167], [9.99, 1.264, 21.692], [2.568, 6.124, 19.814], [1.105, 3.035, 23.884], [2.446, 4.751, 22.067], [7.724, 8.261, 21.957], [8.882, 6.533, 23.678], [6.355, -0.467, 23.88], [9.145, 4.875, 18.627], [10.108, 6.325, 20.992], [6.256, 1.403, 20.181], [-0.37, 3.034, 25.272], [3.621, -0.4, 21.568], [2.219, 4.786, 24.167], [0.774, 4.787, 25.691], [8.886, -0.462, 23.682], [9.468, 9.246, 17.609], [3.633, 6.532, 23.683], [6.028, 1.281, 25.693], [3.469, 6.58, 21.585], [7.846, 2.804, 19.656], [3.59, 1.259, 17.613], [6.668, 6.507, 21.471], [0.814, 7.333, 18.476], [7.909, 3.522, 16.983], [7.512, 1.352, 21.942], [6.468, 8.717, 17.81], [-0.37, 6.534, 25.264], [-0.103, 9.436, 20.481], [1.102, 6.535, 23.872], [3.585, 8.282, 25.64], [7.469, 8.283, 24.159], [9.765, 2.886, 18.084], [5.006, 5.113, 21.618], [6.353, 6.534, 23.872], [0.777, 8.281, 25.689], [8.751, 2.985, 21.542], [8.834, 8.285, 25.635], [3.583, 4.787, 25.645], [3.669, 5.632, 11.606], [4.072, -0.611, 18.18], [5.076, 1.606, 15.478], [1.222, 4.309, 18.305], [6.914, 4.556, 18.154], [6.08, 0.89, 18.082], [7.687, 4.702, 22.004], [0.469, 5.449, 19.691], [6.669, 5.959, 19.482], [4.04, 5.04, 15.406], [3.934, 5.247, 17.819], [1.372, 2.836, 14.727], [5.144, 3.16, 19.638], [2.751, 3.409, 16.274], [2.298, 9.133, 17.387], [5.016, -0.293, 20.043], [7.714, -0.273, 17.552], [5.047, 6.562, 14.362], [9.046, 5.09, 12.059], [-0.099, 3.307, 20.335], [3.999, 8.12, 18.997], [2.406, -0.175, 19.829], [7.798, -0.064, 19.787], [8.783, 1.261, 17.352], [5.774, 1.27, 12.805], [2.515, 4.122, 13.89], [6.471, 5.926, 16.613], [0.432, 1.191, 18.651], [0.573, 0.961, 14.159], [5.051, -0.491, 15.965], [5.109, 7.715, 21.474], [5.99, 7.887, 15.722], [6.871, 1.366, 15.51]]}, "run_times": ["melt and quench of 2 cells with the learned potential PET-MAD, 64 runs (176 atoms): 2,322 to 5,152 s each on 4 vCPUs (AMD EPYC, Intel Xeon).", "r²SCAN relaxation, 127 runs (176 atoms): 468 to 9,899 s each on 16 vCPUs (AMD EPYC, Intel Xeon).", "HSE06 single point, 4 runs (176 atoms): 691 to 1,403 s each on 16 vCPUs (AMD EPYC, Intel Xeon)."]}